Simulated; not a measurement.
{"material": "amorphous SiO₂/largely crystalline HfO₂ with an oxide layer of 50% Ge and 50% Ti", "family": "dipole layers between amorphous silica and largely crystalline hafnia", "design": {"dopant": "Ge", "codopant": "Ti", "share": 50}, "added_cations_1e14_per_cm2": {"Ge": 3.63, "Ti": 3.63}, "method": "Learned potentials made this structure. NEP89 quenched the two films, and PET-MAD relaxed them, and then, with every mass set to 25 u, melted the middle of the stack at 5000 K, held it at 3200 K for 4.5 ps, cooled it to 1400 K in 9 ps and then to 100 K, and relaxed it. r²SCAN at 500 eV (PAW, Γ point, dipole correction) then relaxed it for up to 12 steps, towards 0.12 eV/Å. Atoms tagged 0 stayed where the potentials put them, and those tagged 2 moved as one body. The undoped stacks' and crystalline oxides' values were calculated beforehand in the DFT code, with the same PAW files. A threshold shift is the vacuum step of a blank, which is the same stack with a layer of HfO₂, less this stack's.", "check_against_measurements": "This method missed its check: for six elements, differences between mean shifts were 0.32 V off, where 0.25 was allowed and predicting no change gives 0.44. That supports a large change's direction, and not its size. The other quantities are unchecked. No measured shift was compared for Ge. Measured with Ti alone, in other stacks: about +0.25 V for 1 nm of its oxide (Maeng et al., Applied Physics Letters 96, 082905, 2010).", "limits": "There is no silicon channel, gate metal or fixed charge, and the layer was put at the interface by hand. The potentials have no explicit long-range electrostatics. PET-MAD's energies favour large dipoles more than r²SCAN's do, so it probably exaggerates differences between layers. The slab's free faces can set its gap. The melt's height is fixed by an assumed volume for each oxide, which the added thickness mostly repeats.", "note": "This is one small glass. Its step scatters from glass to glass by 0.6 to 1.2 V, depending on the layer, so only the mean of many is a prediction. A state's shares are as the DFT code divides it among the atoms, and another division would give other shares.", "zero_of_the_shifts": "The blank only adds HfO₂ to HfO₂, which should shift nothing, yet its vacuum step lies 0.26 ± 0.05 V from that of the stack with no layer, for an unknown cause. So the zero of these shifts is unsure by about that much, and those from the blank were mostly more negative than the measured ones. This layer's mean shift is negative from the blank and positive from the stack with no layer, so the calculation doesn't show which way it moves a threshold.", "threshold_shift_of_all_cells_V": {"mean": -0.12, "standard_error": 0.07, "cells": 124, "mean_from_the_stack_with_no_layer": 0.134}, "r2SCAN": {"vacuum_step_hafnia_less_silica_eV": -1.295, "slab_gap_eV": 3.174, "highest_filled_state_shares": {"O": 0.95, "Si": 0.0, "Hf": 0.05, "Ge": 0.0, "Ti": 0.0}, "lowest_empty_state_shares": {"O": 0.22, "Si": 0.0, "Hf": 0.04, "Ge": 0.01, "Ti": 0.73}, "threshold_shift_V": -0.264, "largest_force_left_eV_per_angstrom": 0.053, "dopants": {"Ge": {"effective_coordination_number": 3.97, "oxygen_bond_angstrom": 1.744, "share_of_its_oxygens_on_Si": 0.33, "share_of_its_oxygens_on_Hf": 0.47}, "Ti": {"effective_coordination_number": 4.52, "oxygen_bond_angstrom": 1.878, "share_of_its_oxygens_on_Si": 0.11, "share_of_its_oxygens_on_Hf": 0.79}}, "Si_O_Si_bridges": 44, "oxygens_on_one_Si": 8, "O_O_bonds": 0}, "structure_from_the_learned_potentials": {"cell_angstrom": [10.5, 10.5, 29.0], "elements": "O O Si O O O O Si Si O O Si O O O Si O O Si Si Si O O Si O O O Si O O Si Si O O O O O Si Si O O O Si Si O O Si O O Si O O O O O O O O O Si O Si Si O O O O Si Si O O Si O Hf O Hf O Hf Hf O O Hf Hf O O O O Hf O O O O O O O Hf O Hf O Hf O Hf O O Hf O O Hf O O O Hf O Hf O O O O O Hf O O O Hf O O O O Hf Hf O Hf Hf Hf O O O Hf O O O O O Hf O Ge Ti O O Ti Ge Ge Ge O O O O O O Ti O O O O Ti O O O", "tags": "011101000101001110010010000011001100010010101110111010100001101011110111112211121121222211222112111112122111222222221111121112121221121222211222111111111111111111111111", "positions_angstrom": [[2.293, 9.936, 7.146], [7.881, 10.436, 9.938], [3.776, 7.756, 11.271], [2.575, 5.142, 10.807], [10.026, 10.475, 7.351], [9.911, 8.686, 10.983], [7.614, 9.796, 6.042], [3.198, 8.731, 6.552], [0.568, 2.601, 8.619], [3.122, 9.922, 13.873], [9.346, 1.275, 5.254], [3.093, 10.355, 12.324], [1.461, 1.271, 8.627], [9.196, 4.045, 5.386], [5.578, 3.202, 11.858], [6.323, 6.687, 9.72], [0.779, 2.433, 19.374], [6.15, 9.936, 8.198], [1.002, 10.329, 8.046], [6.843, 4.207, 11.67], [3.392, 6.002, 7.428], [3.493, 7.612, 7.704], [9.79, 7.0, 19.759], [0.441, 7.893, 5.751], [5.853, 1.203, 6.236], [0.282, 7.858, 7.393], [1.754, 5.787, 7.494], [6.083, 5.442, 6.693], [7.433, 7.842, 10.236], [5.525, 0.782, 10.681], [0.398, 6.431, 8.203], [9.341, 2.633, 6.175], [6.614, 5.311, 10.523], [3.749, 2.792, 10.086], [2.081, 8.043, 5.48], [0.166, 2.857, 7.077], [4.703, 9.292, 6.07], [2.989, 4.108, 9.608], [6.062, 10.117, 6.582], [10.09, 9.16, 5.17], [6.173, 3.462, 15.007], [6.029, 2.026, 8.697], [6.532, 4.978, 14.582], [9.2, 10.286, 5.946], [1.059, 9.34, 9.272], [1.522, 3.782, 9.055], [1.011, 8.975, 10.804], [9.614, 5.577, 7.608], [10.005, 1.886, 12.517], [4.658, 2.056, 11.193], [9.895, 2.368, 9.725], [6.267, 6.156, 8.136], [5.197, 5.856, 14.852], [4.55, 5.86, 6.227], [1.582, 10.182, 11.733], [10.116, 6.56, 5.24], [7.469, 5.895, 5.92], [5.995, 3.833, 6.697], [8.076, 2.392, 7.155], [6.452, 0.54, 9.38], [8.132, 9.728, 12.368], [9.087, 5.544, 6.031], [9.681, 2.872, 11.27], [3.85, 4.76, 8.398], [2.164, 7.788, 10.929], [0.143, 4.171, 11.358], [4.831, 7.233, 10.148], [0.989, 5.51, 11.084], [6.465, 2.39, 7.179], [8.124, 3.308, 11.345], [0.36, 6.325, 9.798], [8.325, 9.13, 10.851], [3.189, 4.271, 20.016], [9.539, 8.572, 18.379], [4.574, 0.481, 21.82], [8.066, 1.742, 23.399], [2.562, 9.559, 16.42], [0.958, 8.249, 15.813], [4.384, 0.244, 19.68], [6.312, 2.894, 23.828], [4.595, 9.445, 18.099], [2.528, 3.265, 18.486], [9.812, 4.328, 22.297], [8.81, 1.874, 18.961], [4.573, 5.73, 21.815], [9.819, 0.452, 23.773], [1.062, 0.486, 21.816], [4.568, 6.99, 23.396], [10.457, 10.492, 17.79], [9.64, 4.398, 20.146], [9.821, 8.143, 23.826], [8.069, 8.458, 22.013], [4.57, 8.457, 22.008], [6.355, 4.442, 20.129], [4.34, 6.764, 17.868], [4.566, 1.742, 23.399], [3.62, 1.383, 12.245], [4.55, 5.835, 19.72], [10.33, 4.013, 14.203], [7.061, 2.777, 19.113], [7.851, 8.311, 14.456], [1.063, 1.743, 23.398], [0.556, 6.442, 15.292], [1.063, 3.21, 22.007], [1.065, 6.993, 23.393], [2.822, 1.224, 18.678], [4.034, 6.891, 12.608], [1.253, 7.609, 20.037], [6.322, 0.452, 23.771], [4.566, 3.204, 22.004], [2.815, 5.701, 23.759], [9.818, 9.58, 22.3], [8.061, 5.736, 21.816], [2.814, 4.323, 22.294], [8.063, 3.209, 22.009], [1.057, 5.734, 21.813], [9.772, 2.527, 16.543], [1.048, 7.988, 18.042], [9.487, 8.278, 16.376], [8.738, 0.927, 17.107], [3.03, 6.962, 20.142], [2.816, 8.14, 23.825], [2.581, 4.875, 14.104], [6.361, 8.532, 18.613], [2.545, 9.638, 20.181], [6.316, 5.701, 23.772], [10.263, 9.458, 20.142], [6.316, 8.142, 23.83], [10.325, 2.105, 14.526], [6.321, 9.576, 22.302], [8.074, 0.485, 21.818], [1.03, 0.474, 19.497], [8.116, 5.798, 19.656], [6.314, 4.327, 22.299], [6.84, 1.951, 17.215], [9.813, 2.894, 23.826], [2.816, 0.451, 23.767], [8.067, 6.99, 23.4], [2.815, 2.892, 23.824], [6.101, 9.705, 20.186], [6.283, 6.952, 19.873], [1.068, 8.46, 22.002], [9.812, 5.702, 23.769], [2.819, 9.576, 22.299], [6.022, 8.174, 16.436], [8.959, 9.552, 13.912], [7.763, 7.422, 15.998], [4.08, 9.318, 11.564], [3.068, 7.422, 15.328], [4.18, 8.13, 16.756], [0.866, 5.35, 14.016], [2.883, 0.376, 15.305], [3.668, 6.233, 14.158], [5.368, 1.884, 19.451], [0.16, 9.199, 14.192], [0.784, 6.275, 12.511], [1.609, 1.521, 15.068], [7.034, 5.007, 13.06], [0.992, 4.35, 17.814], [5.321, 2.55, 16.31], [8.143, 4.348, 18.201], [4.39, 1.151, 15.692], [8.863, 0.551, 14.958], [7.653, 5.697, 15.511], [9.988, 3.551, 18.477], [7.939, 7.2, 18.021], [4.204, 3.545, 17.3], [7.877, 9.781, 18.092]]}, "structure_after_r2SCAN": {"cell_angstrom": [10.5, 10.5, 29.0], "elements": "O O Si O O O O Si Si O O Si O O O Si O O Si Si Si O O Si O O O Si O O Si Si O O O O O Si Si O O O Si Si O O Si O O Si O O O O O O O O O Si O Si Si O O O O Si Si O O Si O Hf O Hf O Hf Hf O O Hf Hf O O O O Hf O O O O O O O Hf O Hf O Hf O Hf O O Hf O O Hf O O O Hf O Hf O O O O O Hf O O O Hf O O O O Hf Hf O Hf Hf Hf O O O Hf O O O O O Hf O Ge Ti O O Ti Ge Ge Ge O O O O O O Ti O O O O Ti O O O", "tags": "011101000101001110010010000011001100010010101110111010100001101011110111112211121121222211222112111112122111222222221111121112121221121222211222111111111111111111111111", "positions_angstrom": [[2.293, 9.936, 7.146], [7.827, 10.462, 9.965], [3.67, 7.755, 11.285], [2.54, 5.16, 10.798], [10.026, 10.475, 7.351], [9.81, 8.709, 10.96], [7.614, 9.796, 6.042], [3.198, 8.731, 6.552], [0.568, 2.601, 8.619], [2.883, 9.946, 13.906], [9.346, 1.275, 5.254], [2.963, 10.355, 12.356], [1.461, 1.271, 8.627], [9.196, 4.045, 5.386], [5.572, 3.096, 11.827], [6.223, 6.694, 9.72], [0.237, 2.369, 19.372], [6.15, 9.936, 8.198], [1.002, 10.329, 8.046], [6.746, 4.201, 11.67], [3.392, 6.002, 7.428], [3.493, 7.612, 7.704], [9.238, 6.919, 19.763], [0.441, 7.893, 5.751], [5.853, 1.203, 6.236], [0.282, 7.858, 7.393], [1.754, 5.787, 7.494], [6.083, 5.442, 6.693], [7.351, 7.834, 10.189], [5.397, 0.715, 10.623], [0.398, 6.431, 8.203], [9.341, 2.633, 6.175], [6.429, 5.341, 10.581], [3.702, 2.794, 10.094], [2.081, 8.043, 5.48], [0.166, 2.857, 7.077], [4.703, 9.292, 6.07], [2.969, 4.12, 9.609], [6.062, 10.117, 6.582], [10.09, 9.16, 5.17], [5.768, 3.411, 15.038], [6.029, 2.026, 8.697], [6.233, 4.895, 14.603], [9.2, 10.286, 5.946], [1.02, 9.341, 9.27], [1.509, 3.791, 9.045], [0.911, 8.989, 10.803], [9.614, 5.577, 7.608], [9.75, 1.858, 12.502], [4.583, 2.003, 11.182], [9.876, 2.374, 9.713], [6.267, 6.156, 8.136], [4.935, 5.835, 14.826], [4.55, 5.86, 6.227], [1.466, 10.205, 11.725], [10.116, 6.56, 5.24], [7.469, 5.895, 5.92], [5.995, 3.833, 6.697], [8.076, 2.392, 7.155], [6.402, 0.539, 9.379], [7.898, 9.598, 12.35], [9.087, 5.544, 6.031], [9.609, 2.88, 11.251], [3.85, 4.76, 8.398], [2.055, 7.796, 10.95], [0.187, 4.086, 11.4], [4.738, 7.276, 10.145], [0.942, 5.479, 11.088], [6.465, 2.39, 7.179], [8.102, 3.469, 11.256], [0.315, 6.285, 9.796], [8.22, 9.11, 10.831], [2.622, 4.18, 20.024], [8.991, 8.496, 18.388], [3.99, 0.399, 21.833], [7.482, 1.66, 23.412], [2.08, 9.484, 16.402], [0.498, 8.138, 15.881], [3.834, 0.17, 19.69], [5.728, 2.812, 23.841], [4.089, 9.437, 18.08], [1.991, 3.192, 18.49], [9.228, 4.246, 22.31], [8.297, 1.786, 18.961], [3.989, 5.648, 21.828], [9.235, 0.37, 23.786], [0.478, 0.404, 21.829], [3.984, 6.908, 23.409], [9.909, 10.412, 17.783], [9.058, 4.305, 20.163], [9.237, 8.061, 23.839], [7.485, 8.376, 22.026], [3.987, 8.375, 22.021], [5.786, 4.364, 20.145], [3.889, 6.772, 17.908], [3.983, 1.661, 23.412], [3.542, 1.362, 12.248], [4.008, 5.746, 19.725], [10.072, 3.962, 14.194], [6.548, 2.692, 19.181], [7.389, 8.279, 14.481], [0.479, 1.661, 23.411], [0.242, 6.342, 15.285], [0.479, 3.128, 22.02], [0.481, 6.912, 23.406], [2.274, 1.158, 18.708], [3.895, 6.84, 12.592], [0.706, 7.534, 20.059], [5.738, 0.37, 23.784], [3.982, 3.122, 22.017], [2.231, 5.619, 23.772], [9.235, 9.498, 22.313], [7.478, 5.654, 21.829], [2.23, 4.242, 22.307], [7.479, 3.127, 22.022], [0.473, 5.652, 21.826], [9.246, 2.47, 16.531], [0.524, 7.934, 18.069], [9.011, 8.106, 16.395], [8.201, 0.875, 17.102], [2.465, 6.852, 20.136], [2.232, 8.058, 23.838], [2.347, 4.83, 14.098], [5.805, 8.448, 18.626], [1.972, 9.551, 20.19], [5.732, 5.619, 23.785], [9.688, 9.392, 20.147], [5.732, 8.06, 23.843], [9.896, 2.069, 14.535], [5.738, 9.494, 22.315], [7.49, 0.403, 21.831], [0.464, 0.404, 19.502], [7.553, 5.73, 19.67], [5.73, 4.245, 22.312], [6.318, 1.914, 17.268], [9.23, 2.812, 23.839], [2.232, 0.369, 23.78], [7.484, 6.908, 23.413], [2.231, 2.81, 23.837], [5.537, 9.606, 20.199], [5.73, 6.877, 19.911], [0.484, 8.378, 22.015], [9.228, 5.62, 23.782], [2.235, 9.494, 22.312], [5.532, 8.143, 16.42], [8.557, 9.472, 13.96], [7.277, 7.353, 16.008], [3.968, 9.301, 11.655], [2.728, 7.392, 15.258], [3.717, 8.109, 16.736], [0.626, 5.285, 13.995], [2.44, 0.321, 15.331], [3.409, 6.215, 14.124], [4.859, 1.786, 19.51], [-0.254, 9.109, 14.27], [0.649, 6.246, 12.503], [1.14, 1.433, 15.11], [6.86, 4.9, 13.123], [0.458, 4.288, 17.823], [4.837, 2.566, 16.356], [7.588, 4.272, 18.225], [3.884, 1.158, 15.809], [8.418, 0.491, 14.944], [7.327, 5.611, 15.572], [9.451, 3.489, 18.476], [7.381, 7.127, 18.042], [3.74, 3.548, 17.396], [7.329, 9.696, 18.04]]}, "run_times": ["melt and quench of 2 cells with the learned potential PET-MAD, 64 runs (168 atoms): 2,103 to 5,665 s each on 4 vCPUs (AMD EPYC, Intel Xeon).", "r²SCAN relaxation, 126 runs (168 atoms): 106 to 608 s each on 16 vCPUs (AMD EPYC, Intel Xeon).", "HSE06 single point, 4 runs (168 atoms): 455 to 755 s each on 16 vCPUs (AMD EPYC)."]}